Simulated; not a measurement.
{"formula": "Ca2MgNi3As4", "space_group": "P-4m2", "property": "plasma frequency and Fermi velocity", "method": {"name": "r²SCAN", "program": "The DFT code and BoltzTraP2 26.3.1", "known_error": "In our tests on 28 metals, its plasma frequencies missed the measured ones by 13% in the median and were mostly too high, most of all in the magnets Fe and FeSn, at 1.7 and 2.6 times the measured."}, "notes": ["BoltzTraP2 interpolated the bands from 300 irreducible k-points. The sums over the Fermi surface are at 300 K, without spin–orbit coupling. The plasma frequency is Drude's, unscreened. All electrons are taken to have one mean free path λ, which isn't calculated. Correlations that make electrons heavier are left out."], "structure": {"cell": {"a": 4.161, "c": 10.041}, "sites": [["Ca", "2g", 0, 0.5, 0.2656], ["Mg", "1a", 0, 0, 0], ["Ni", "1b", 0.5, 0.5, 0], ["Ni", "2g", 0, 0.5, 0.6134], ["As", "1c", 0.5, 0.5, 0.5], ["As", "1d", 0, 0, 0.5], ["As", "2g", 0, 0.5, 0.8494]], "relaxed_in": "r²SCAN", "starting_structure": "a calculated one from the Alexandria database"}, "values": {"plasma_frequency_eV": 3.36, "rms_fermi_velocity_1e5_m_per_s": 4.73, "resistivity_times_mean_free_path_1e-16_ohm_m2": 21.2, "lowest_plasma_frequency_eV": 2.2, "highest_plasma_frequency_eV": 3.8, "resistivity_times_mean_free_path_along_best_axis_1e-16_ohm_m2": 16.7, "resistivity_times_mean_free_path_along_worst_axis_1e-16_ohm_m2": 46.6}, "ground_state": {"method": "r²SCAN", "program": "dft", "energy_above_hull_meV_per_atom": 81, "magnetic_order": "none"}, "notes_on_the_results": {"notes": ["The plasma frequency is 3.80 eV in the ab plane and 2.20 along c, with a root mean square of 3.36. On their own k-mesh, these sums have 0.33 states per eV and atom at the Fermi level.", "The resistivity times λ is 16.7 × 10⁻¹⁶ Ω m² in the ab plane and 46.6 along c, with a harmonic mean of 21.2."]}, "run_times": {"this_property": ["r²SCAN single point with band energies (10 atoms, 256 k-points, bands at 56 k-points): 92 s on 4 vCPUs (Intel Xeon).", "r²SCAN single point with band energies, 4 runs (10 atoms, 256 k-points): from 17 s (bands at 126 k-points) to 37 s (bands at 320 k-points) on 16 vCPUs (AMD EPYC), summing to 1.7 min.", "BoltzTraP2, band interpolation and Boltzmann transport, 3 runs (10 atoms): from 3 s (6 bands, 56 irreducible k-points) to 4 s (6 bands, 300 irreducible k-points) on 4 vCPUs (Intel Xeon), summing to 11 s.", "Together these used 34 vCPU-minutes."]}}